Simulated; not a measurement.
{"formula": "SnGe7", "space_group": "P-43m", "property": "lattice thermal conductivity", "of": {"temperature_K": 600}, "method": {"name": "the phonons' Boltzmann equation with three-phonon, four-phonon and isotope scattering but none by electrons, and wave-like tunnelling between branches, on forces from r²SCAN", "program": "The DFT code, phono3py 4.13 and FourPhonon 1.3, with our own scripts for the force constants", "known_error": "In our test of r²SCAN near 300 K on 44 crystals that are bonded in three dimensions, it lay typically 13% above single crystals' measured values and 50% above polycrystals', and one in ten was off by a factor of 2. None of those was a metal or a magnet, or held hydrogen."}, "notes": ["The conductivity is the ordered model's. Scattering by disorder is left out, so the disordered alloy's may be several times lower, above all where it mixes unlike masses.", "The conductivity is a mean over directions, for the perfect lattice as it is at 0 K, whether or not that survives to this temperature.", "The force constants were fitted to the forces in 78 randomly displaced supercells, without the long-range forces of Born charges, which need a gap.", "In r²SCAN the crystal has no gap, or one of under 0.1 eV. Heat that electrons carry, which is most of a good metal's, is left out, and so is their scattering of phonons. In our test, InAs, InSb and black phosphorus, whose calculated gaps are under 0.1 eV, came within 13% of their measured conductivities. Cu, TiC and θ-TaN came within 15% of the lattice's part in published calculations that have that scattering, but W was 4 times as high. Al was about 2 to 3.5 times as high as published even without it. TiN, HfN, TaC and NbC, which were checked for their high values, were 4 to 9 times as high as published lattice parts.", "The strongest bonds set the cubic forces' share, which says little of a loosely held atom.", "The carriers' medians are weighted by the heat that each mode carries, and that of the free path needn't be the product of the other two. These medians follow whichever modes still carry the heat, so more scattering can raise them.", "Branches are counted from the lowest at each wavevector.", "The phonons' mesh has 1,331 wavevectors, and a listed mode's share of the heat is that of all its equivalent wavevectors together. The modes nearest Γ also stand for the longer waves that the mesh misses, so their shares, and those of the lowest frequencies, depend on the mesh. The four-phonon rates are sampled at random, so the lifetime and share of a mode that is scattered mostly that way can be far off.", "Tunnelling between branches is in the conductivity, and is left out of the shares of the heat and of the medians. Tunnelling isn't calculated again for any figure in grains, with one isotope or without four-phonon scattering.", "The grains' walls are taken to scatter every phonon.", "The heat capacity and the diffusivity too are the vibrations' alone.", "The supercells' electrons are smeared by 0.2 eV, which weakens any anomaly that comes from the Fermi surface.", "Wavevectors q are in the reciprocal axes of the conventional cell.", "The values leave out spin–orbit coupling.", "The remaining notes are on the crystal's structure and ground state.", "r²SCAN puts grey tin, the reference for Sn, about 0.1 eV per atom too far below white tin, the metal (against the real difference in Mehl et al., arXiv:2010.07168). So a metal's formation energy can be about 0.1 eV too high for each Sn atom, as our fit to measured intermetallics also finds, with a wide scatter. That changes its energy above the hull only where elemental Sn is a competing phase."], "caution": "The crystal's structure or ground state is in some doubt; see the notes after the results.", "structure": {"cell": {"a": 5.795}, "sites": [["Sn", "1a", 0, 0, 0], ["Ge", "3c", 0, 0.5, 0.5], ["Ge", "4e", 0.2584, 0.2584, 0.2584]], "relaxed_in": "r²SCAN", "starting_structure": "an ordered model of a disordered alloy, made by putting other elements into a structure from the Materials Project or the Crystallography Open Database and relaxing it with the learned potential PET-OMat"}, "values": {"conductivity_W_per_m_K": 16, "isotopically_pure_conductivity_W_per_m_K": 17, "conductivity_in_100_nm_grains_W_per_m_K": 7.4, "lattice_thermal_diffusivity_mm2_per_s": 9.9, "isochoric_heat_capacity_MJ_per_m3_K": 1.67, "heat_carriers": {"median_free_path_nm": 130, "median_speed_km_per_s": 2.6, "median_lifetime_ps": 49, "percent_of_heat_capacity_that_carries_half_the_heat": 1.0}, "frequency_below_which_heat_is_carried_cm-1": {"50%": 47, "90%": 125}, "percent_of_heat_by_frequency_cm-1": {"0 to 20": 12, "20 to 40": 30, "40 to 60": 21, "60 to 80": 14, "80 to 100": 7, "100 to 120": 5, "120 to 140": 4, "140 to 160": 2, "over 160": 5}, "percent_of_heat_by_branch": {"1": 29, "2": 22, "3": 21, "4": 1, "5": 2, "6": 3, "7 to 24": 21}, "modes_that_carry_the_most_heat": [{"branch": 3, "at": "q = (1/11, 0, 0)", "equivalent_wavevectors": 6, "frequency_cm-1": 24, "speed_km_per_s": 4.5, "lifetime_ps": 340, "percent_of_heat": 7.6}, {"branch": 1, "at": "q = (1/11, 1/11, 0)", "equivalent_wavevectors": 12, "frequency_cm-1": 18, "speed_km_per_s": 2.4, "lifetime_ps": 610, "percent_of_heat": 6.5}, {"branch": 3, "at": "q = (1/11, 1/11, 0)", "equivalent_wavevectors": 12, "frequency_cm-1": 36, "speed_km_per_s": 4.7, "lifetime_ps": 98, "percent_of_heat": 4.1}, {"branch": 1, "at": "q = (2/11, 1/11, 0)", "equivalent_wavevectors": 24, "frequency_cm-1": 31, "speed_km_per_s": 2.7, "lifetime_ps": 150, "percent_of_heat": 3.3}, {"branch": 2, "at": "q = (1/11, 1/11, 0)", "equivalent_wavevectors": 12, "frequency_cm-1": 23, "speed_km_per_s": 3.1, "lifetime_ps": 170, "percent_of_heat": 3.1}, {"branch": 1, "at": "q = (1/11, 0, 0)", "equivalent_wavevectors": 6, "frequency_cm-1": 16, "speed_km_per_s": 3.1, "lifetime_ps": 280, "percent_of_heat": 2.9}, {"branch": 2, "at": "q = (1/11, 0, 0)", "equivalent_wavevectors": 6, "frequency_cm-1": 16, "speed_km_per_s": 3.1, "lifetime_ps": 280, "percent_of_heat": 2.9}, {"branch": 3, "at": "q = (2/11, 1/11, 0)", "equivalent_wavevectors": 24, "frequency_cm-1": 55, "speed_km_per_s": 4.3, "lifetime_ps": 50, "percent_of_heat": 2.7}], "heat_capacity_weighted_anharmonic_linewidth_percent_of_frequency": 1.1, "cubic_forces_at_classical_thermal_displacements_percent_of_harmonic": 22, "four_phonon_percent_of_heat_carrying_phonons_scattering": 16, "tunnelling_percent_of_conductivity": 1}, "ground_state": {"method": "r²SCAN", "program": "dft", "energy_above_hull_meV_per_atom": 35, "magnetic_order": "none"}, "notes_on_the_results": {"notes": ["The conductivity would be 20% higher without four-phonon scattering, and 2% lower in the relaxation-time approximation.", "Our own correction for the longest sound waves, which phono3py's mesh samples poorly, gives 12% of the conductivity.", "A separate calculation of its harmonic spectrum, by frozen waves, found no imaginary mode at its own wavevectors.", "The remaining notes are on the crystal's structure and ground state.", "The ground state's bands, in r²SCAN, touch or overlap only slightly, and that functional can close a real gap."]}, "run_times": {"this_property": ["Drawing of randomly displaced supercells: 1 s on 4 vCPUs (Intel Xeon).", "r²SCAN single point, 82 runs: from 11 s (24 atoms, 3×3×3 k-mesh) to 46 s (40 atoms, 72 k-points) on 16 vCPUs, summing to 32 min.", "phono3py and FourPhonon, phonon Boltzmann transport with three-phonon scattering and randomly sampled four-phonon processes, after a fit of force constants to given forces (8 atoms, 1,331 three-phonon q-points): 67 s on 16 vCPUs (Intel Xeon).", "Together these used 8.8 vCPU-hours."]}}